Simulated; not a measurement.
{"formula": "MgIrIn4", "space_group": "I4/mcm", "property": "optical response and colour of a metal", "method": {"name": "r²SCAN", "program": "dft", "known_error": "In our tests on 21 metals, its reflectance near 633 nm missed the measured one by 4 percentage points in the median, but by 19 to 28 in copper, TiN and AuAl₂, and in an earlier test by 38 in VN."}, "notes": ["The spectrum is that of independent particles, without local fields or spin–orbit coupling. The free electrons' damping isn't calculated, but taken as 0.1 eV. The transitions between bands are smeared by 0.1 eV, and their lifetimes, which would smooth peaks and dips, are left out.", "A reflectance is a flat surface's at normal incidence, and the colour is that of its mirror reflection in daylight. They and ε are means over polarisations. The film is free-standing and has that mean ε, and the sunlight is AM1.5G. The sphere is far smaller than the wavelength, and a value for a range is a mean over photon energy. The dip is the lowest clear local minimum from 390 to 750 nm, and its place is only rough.", "The lowest plasmon is taken as the first energy at which ε₁ rises through zero with an ε₂ under 2, or under 5 if that zero is sharp. The strongest peak of energy loss can lie far higher. Over 8 eV ε₁ often grazes zero, so the plasmon can be many eV wide, and another zero could have counted. Its energy hasn't been tested against measurement."], "caution": "The crystal's structure or ground state is in some doubt; see the notes after the results.", "values": {"unscreened_plasma_energy_of_free_electrons_eV": 3.99, "least_unscreened_plasma_energy_over_polarisations_eV": 3.73, "polarisation_of_plasmon_and_onset": "along c", "lowest_plasmon_eV": 12.42, "interband_onset_eV": null, "reflectance_percent": {"450 nm": 54, "550 nm": 52, "633 nm": 48, "650 nm": 48}, "permittivity_at_633_nm": {"ε1": 4.1, "ε2": 17}, "dip_in_reflectance": {"wavelength_nm": 630, "reflectance_percent": 48}, "interband_ε2": {"0.5 eV": 64, "0.75 eV": 47, "1 eV": 36, "1.25 eV": 25, "1.5 eV": 20, "2 eV": 17, "3 eV": 19, "5 eV": 6.6}, "colour_CIELAB": {"L*": 77, "a*": -2, "b*": -3, "C*": 4}, "sunlight_absorbed_by_an_opaque_piece_percent": 42, "daylight_through_a_10_nm_film_percent": 23, "width_of_hyperbolic_range_eV": 0.0, "absorption_of_a_small_sphere_in_water_um2_per_um3": {"400 to 700 nm": 12, "700 to 1350 nm": 6.1}, "mean_interband_ε2_from_800_to_2500_nm": 36}, "structure": {"cell": {"a": 6.954, "c": 10.753}, "sites": [["Mg", "4c", 0, 0, 0], ["Ir", "4a", 0, 0, 0.25], ["In", "16l", 0.1564, 0.6564, 0.1432]], "relaxed_in": "r²SCAN", "starting_structure": "a calculated one from the Open Quantum Materials Database"}, "ground_state": {"method": "r²SCAN", "program": "dft", "energy_above_hull_meV_per_atom": 0, "magnetic_order": "none"}, "notes_on_the_results": {"notes": ["The free electrons' plasma energy is 3.99 eV (3.7 across c and 4.5 along c). The plasmon is given for light polarised along c, where the crystal conducts best. That polarisation's ε₁ first rises through zero at 1.99 eV, but with an ε₂ of 19 that is too damped to count as a plasmon. The lowest zero that is sharp, or has little loss, is the plasmon at 12.42 eV.", "Up to 8 eV, the mean ε₂ of the transitions between bands has a local peak of 20 at 2.6 eV. For light polarised along c, the ε₂ of the transitions between bands is already over 1 at 0.3 eV, the lowest energy that is looked at, so no onset is given. A clear window, in which it stays under 1 just above the plasmon, is looked for only where the plasmon lies under 5 eV.", "At 633 nm, by axis, ε is 6.7 + 16i across c and −0.90 + 18i along c. Depending on the polarisation, it reflects 45% across c and 53% along c, a contrast of 8 points.", "The absorption of a small sphere of it in water has no strong, clear peak between 0.5 and 5 eV, but rises to 76 μm² per μm³ by 5 eV. The sphere's plasmon needs ε₁ near −3.5 and a small ε₂.", "From 2.17 eV to 3.06 eV, ε₁ is negative for one polarisation and positive for another, and that is the widest of several such stretches. But to count as hyperbolic it has to be larger in size than ε₂ in both, and no such range is 0.05 eV wide. Within that stretch it comes nearest at 2.44 eV, where ε is 7.2 + 20i across c and −6.5 + 19i along c.", "The remaining notes are on the crystal's structure and ground state.", "Learned potentials relaxed some other structures of this formula and put them higher, and DFT didn't calculate them, so one may still be lower."]}, "run_times": {"this_property": ["r²SCAN single point with independent-particle optics (12 atoms, 245 k-points, 164 bands, k·p interpolation between the k-points): 1.9 min on 4 vCPUs (AMD EPYC)."]}}